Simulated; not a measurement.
{"formula": "CuGa6Sb7Te8Cl24", "space_group": "P-1", "property": "surface energy and band edges", "of": {"face": "(0 1 0)", "terminations": ["Cl, with Cl at 1.12 Å, GaCl at 1.32 Å, Cl at 3.48 Å and Cu at 4.32 Å beneath it as cut", "Cl, with Cl at 0.42 Å, Cl at 0.58 Å, Cl at 0.75 Å, Ga at 1.37 Å, Te at 1.55 Å, Sb at 1.66 Å, GaSbTeCl at 1.92 Å, Cl at 3.01 Å, 2 Cl at 3.22 Å and SbTe at 4.45 Å beneath it as cut"]}, "method": {"name": "r²SCAN+rVV10 on a slab", "program": "dft"}, "notes": ["The cut isn't flat, but goes round some atoms.", "The slab's two sides differ, so its energy and stress are their means, and any pair of numbers is in the order of the terminations.", "The slab is bare and stoichiometric. A learned potential (PET-OMat) chose its cut.", "The values leave out spin–orbit coupling.", "The remaining notes are on the crystal's structure and ground state.", "r²SCAN+rVV10 puts Cu's and Ag's filled d levels too high, so such a compound's gap is typically 1 to 2 eV too narrow, and can close.", "With spin–orbit coupling a gap in r²SCAN+rVV10 is usually too narrow, so it needn't be nearer the real one than the gap without."], "caution": "Some of these results are doubtful; see the notes after them.", "values": {"mean_surface_energy_J_per_m2": null, "ionisation_energy_eV": null, "electron_affinity_eV": null}, "structure": {"cell": {"a": 11.68, "b": 11.967, "c": 12.315, "alpha": 112.16, "beta": 111.46, "gamma": 100.39}, "sites": [["Cu", "1a", 0, 0, 0], ["Ga", "2i", 0.0235, 0.7119, 0.798], ["Ga", "2i", 0.0807, 0.7833, 0.3932], ["Ga", "2i", 0.3762, 0.1659, 0.2416], ["Sb", "1e", 0.5, 0.5, 0], ["Sb", "2i", 0.2914, 0.1942, 0.6329], ["Sb", "2i", 0.352, 0.7761, 0.0945], ["Sb", "2i", 0.3564, 0.5377, 0.2573], ["Te", "2i", 0.2387, 0.5013, 0.9903], ["Te", "2i", 0.3922, 0.209, 0.8902], ["Te", "2i", 0.3925, 0.4688, 0.7223], ["Te", "2i", 0.4639, 0.8162, 0.3667], ["Cl", "2i", 0.0224, 0.1058, 0.6825], ["Cl", "2i", 0.0301, 0.7047, 0.9746], ["Cl", "2i", 0.0402, 0.325, 0.5562], ["Cl", "2i", 0.0515, 0.9184, 0.8433], ["Cl", "2i", 0.1197, 0.6537, 0.2412], ["Cl", "2i", 0.1593, 0.4199, 0.3799], ["Cl", "2i", 0.2019, 0.6889, 0.7877], ["Cl", "2i", 0.2432, 0.2273, 0.1161], ["Cl", "2i", 0.2748, 0.9104, 0.5696], ["Cl", "2i", 0.2656, 0.0333, 0.2814], ["Cl", "2i", 0.4836, 0.6554, 0.5734], ["Cl", "2i", 0.4754, 0.0737, 0.1365]], "relaxed_in": "r²SCAN+rVV10", "starting_structure": "a calculated one from the Materials Project", "slab": {"atoms": 138, "thickness_A": 30.9, "surface_cell": {"a": 11.68, "b": 12.31, "gamma": 68.5}}}, "ground_state": {"method": "r²SCAN+rVV10", "program": "dft", "energy_above_hull_meV_per_atom": 0, "magnetic_order": "none"}, "notes_on_the_results": {"notes": ["As cut, the slab has an electric field inside, from a polar cut or from charge that passes between its sides, and it wasn't relaxed. Another termination of this face needn't have one. Such a field tilts a slab's levels, and makes its energy depend on its thickness. So its figures are unreliable, and none is given as a value.", "The cut breaks 2.2 Sb–Cl (3.14 to 3.16 Å) bonds per nm², besides 2.2 Sb–Cl (3.30 to 3.35 Å) and 0.7 Cu–Cl (2.97 Å) contacts, for the two new faces together.", "The remaining notes are on the crystal's structure and ground state.", "The ground state's band edges weren't searched for again with spin–orbit coupling, so its gap with that may be too wide."], "on_the_method": {"known_error": "None applies, since it gives no value."}}, "run_times": {"this_property": ["The learned potential PET-OMat, first guess at the structure, which DFT may not use (46 atoms): 14 s on 4 vCPUs (Intel Xeon).", "The learned potential PET-OMat, screening and relaxations of candidate slabs, 5 runs (at most 128 atoms): from 94 s (1 face) to 11 min (12 faces) on 16 vCPUs, summing to 20 min.", "r²SCAN+rVV10 relaxation in a fixed cell, 3 runs (cell with vacuum): from 90 s (92 atoms, 4 k-points, 7 steps) to 3.5 min (138 atoms, 4 k-points, 10 steps) on 16 vCPUs, summing to 8.0 min.", "r²SCAN+rVV10 single point, 22 runs: from 15 s (46 atoms, 12 k-points) to 12 min (138 atoms, 25 k-points, cell with vacuum) on 16 vCPUs, summing to 85 min.", "r²SCAN+rVV10 single point with band energies, 3 runs: from 12 s (46 atoms, 8 k-points, bands at 1 k-point) to 4.8 min (138 atoms, 9 k-points, bands at 14 k-points, cell with vacuum) on 16 vCPUs (AMD EPYC), summing to 5.3 min.", "HSE06 single point with band energies (46 atoms, 8 k-points, bands at 1 k-point): 45 s on 32 vCPUs (AMD EPYC).", "Together these used 32 vCPU-hours.", "These runs were for 7 cuts of its faces together."]}}